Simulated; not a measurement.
{"formula": "Ce2CoIn8", "space_group": "P4/mmm", "property": "magnetic moments under pressure", "method": {"name": "r²SCAN, from cells of slightly less and more volume with the shape and atoms relaxed, at 0 K", "program": "dft", "known_error": "In our tests of r²SCAN on three strongly magnetic metals, the net moment's fall with pressure was within 12% of the measured one in two of them, but three times too small in YFe₂, and in 29 crystals whose d ln m/d ln V was 1 or more, another meta-GGA found no magnetic order in half, and typically differed by a factor of two in the rest."}, "notes": ["The remaining notes are on the crystal's structure and ground state.", "r²SCAN leaves the 4f electron of trivalent Ce at the Fermi level, which can make an insulator a metal. A partly filled 4f shell has several states in r²SCAN, and a calculation can end in one that is up to 0.1 eV per atom above the lowest.", "r²SCAN can give a metal moments that are too large, or that the real one lacks, and can choose the wrong order."], "caution": "Some of these results are doubtful; see the notes after them.", "structure": {"cell": {"a": 4.657, "c": 12.237}, "sites": [["Ce", "2g", 0, 0, 0.3044], ["Co", "1a", 0, 0, 0], ["In", "2e", 0, 0.5, 0.5], ["In", "2h", 0.5, 0.5, 0.3064], ["In", "4i", 0, 0.5, 0.1174]], "relaxed_in": "r²SCAN", "starting_structure": "a measured one from the Crystallography Open Database"}, "values": {"log_moment_slope_with_log_volume": 2.11, "hydrostatic_bulk_modulus_GPa": 61.2}, "ground_state": {"method": "r²SCAN", "program": "dft", "energy_above_hull_meV_per_atom": 0, "magnetic_order": "antiferromagnetic"}, "notes_on_the_results": {"notes": ["With 2% less and more volume (steps of 0.02 in ln V), and the shape and atoms relaxed, in the same magnetic order, the pressure changes by +1.29 and −1.16 GPa, which is a bulk modulus of 61.2 GPa. Each 1% of volume changes a by 0.35% and c by 0.30%.", "The integral of the spin density's size, which is 0.34 μB per atom, changes by −4.36% when squeezed and by +4.09% when stretched, so d ln m/d ln V is 2.11.", "Its elastic constants didn't settle whether the structure is mechanically stable, and these results are for it with its symmetry kept."]}, "run_times": {"this_property": ["r²SCAN relaxation in a fixed cell, 5 runs (22 atoms, 192 k-points, spin-polarised): from 1.9 min (1 step) to 3.4 min (4 steps) on 16 vCPUs (AMD EPYC), summing to 14 min."]}}